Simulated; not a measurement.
{"formula": "Ag2SiSe3", "space_group": "P2_1/c", "property": "point defect", "of": {"defect": "Se on Si's site"}, "method": {"name": "r²SCAN supercell at one k-point, searched from several starting structures in PBEsol, corrected for its size, and set against HSE06's band edges", "program": "VASP 6.6.1, with our DFT code for the band edges and the permittivity, and pydefect 0.10.1 for the correction"}, "notes": ["Charges from +2 to −2 were calculated, in a supercell of 48 atoms whose images lie 9.8 Å apart. There, at one mean-value k-point, away from Γ, VASP relaxed 19 defect structures with PBEsol, and then, with r²SCAN, the best at each charge that the defect held. A relaxation stops, often at its first step in the second functional, once it is predicted to gain under 4 meV more in the first or 8 meV in the second, and that gain is counted. One that runs out of steps may have up to 50 meV left. The size correction (after Kumagai and Oba) uses a static permittivity of 10.3 to 12.2 by axis.", "The remaining notes are on the crystal's structure and ground state.", "r²SCAN puts Cu's and Ag's filled d levels too high, so such a compound's gap is typically 0.6 to 1.1 eV too narrow, and can close."], "caution": "Some of these results are doubtful; see the notes after them.", "values": {"host_band_gap_eV": 1.68, "stable_charges": [0, -1, -2], "further_charges_may_be_stable": true, "transition_levels": [{"charges": "0/-1", "above_valence_band_eV": 0.99, "below_conduction_band_eV": 0.69}, {"charges": "-1/-2", "above_valence_band_eV": 1.09, "below_conduction_band_eV": 0.59}], "formation_energy_with_fermi_level_at_valence_band_top_eV": {"0": 1.16, "-1": 2.15, "-2": 3.24}, "formation_energy_with_fermi_level_in_mid_gap_eV": 1.16, "growth_for_these_energies": {"favours_the_defect": "most", "chemical_potentials_from_elements_at_0_K_eV": {"Se": 0.0, "Si": -1.58}, "in_equilibrium_with": ["the phases into which the crystal would decompose, in its place", "elemental Se", "solid SiSe₂ (structure by analogy)"]}, "opposite_growth": {"chemical_potentials_from_elements_at_0_K_eV": {"Se": -0.54, "Si": -0.49}, "in_equilibrium_with": ["the phases into which the crystal would decompose, in its place", "elemental Ag", "solid Ag₈SiSe₆ from Alexandria", "solid SiSe₂ (structure by analogy)"], "adds_to_formation_energy_eV": 1.62}, "unpaired_electrons": {"0": 0, "-1": 1, "-2": 0}, "capture_of_a_carrier": {"charge_before": -1, "captures": "hole", "zero_phonon_line_eV": 0.99, "relaxation_energy_eV": 0.38, "mean_phonon_energy_meV": 13, "huang_rhys_factor": 29.4, "classical_barrier_to_nonradiative_capture_eV": 0.25, "emission_peak_if_radiative_eV": 0.62, "emission_width_at_300_K_eV": 0.33}}, "structure": {"cell": {"a": 6.865, "b": 6.967, "c": 13.838, "beta": 117.86}, "sites": [["Ag", "4e", 0.013, 0.1344, 0.3654], ["Ag", "4e", 0.266, 0.5412, 0.7605], ["Si", "4e", 0.341, 0.6551, 0.4993], ["Se", "4e", 0.0387, 0.7473, 0.8476], ["Se", "4e", 0.3448, 0.1772, 0.0239], ["Se", "4e", 0.3874, 0.6964, 0.1523]], "relaxed_in": "r²SCAN", "starting_structure": "a guess, made by putting other elements into another crystal's structure, and relaxing or resizing it with learned potentials"}, "ground_state": {"method": "r²SCAN", "program": "our DFT code", "energy_above_hull_meV_per_atom": 18, "magnetic_order": "none"}, "notes_on_the_results": {"notes": ["Aligned by the mean electrostatic potential, HSE06's valence-band top lies 0.39 eV below r²SCAN's, and its conduction-band bottom 0.18 eV above r²SCAN's, whose gap is 1.11 eV with the supercell's settings. Unless it is said below, a deep level stays put while those edges move, so its depth changes by that edge's shift.", "At a charge of 0, it has 3 Se at 2.36 to 2.60 Å, where Si had 4 Se at 2.24 to 2.34 Å (of which 1 Se is now 2.97 Å away), and lies 0.3 Å off the site, and one Ag atom has moved 0.8 Å towards the defect's site. At a charge of −1, with one unpaired electron and 63% of the atoms' spin on two Se, it has 3 Se at 2.38 to 2.88 Å, where Si had 4 Se at 2.24 to 2.34 Å (of which 1 Se is now 3.02 Å away), and lies 0.7 Å off the site, and one Ag atom has moved 1.0 Å towards the defect's site. At a charge of −2, it has 3 Se at 2.43 to 2.82 Å and 1 Ag at 2.80 Å, where Si had 4 Se at 2.24 to 2.34 Å (of which 1 Se is now 3.70 Å away), and lies 1.0 Å off the site, and one Ag atom has moved 1.4 Å towards the defect's site.", "These energies put the crystal 18 meV per atom above its competing phases of other formulas, which is within the functional's error, so it is taken as level with them, which narrows the chemical potentials' range or fixes them.", "At a charge of −1 the defect can capture a hole from the valence-band top, which frees 0.99 eV. The atoms then move, by 6.2 amu^½ Å in mass-weighted distance, and give 0.38 eV to phonons, so the emission peaks at 0.62 eV. Of that relaxation, 0.07 eV is the correction for the cell's size, mostly for the ions' polarisation beyond it. The motion and its forces are only those within the cell. By the forces that set off that motion, the phonons' mean energy is 13 meV, and so the Huang–Rhys factor is 29. That makes the band 0.16 eV wide at half its height in the cold, and 0.33 eV at 300 K. The two states' parabolas cross 0.25 eV up, which is the classical barrier to capture without light. Any error in HSE06's gap passes into these energies. Stiff modes rule the phonons' mean energy, so the Huang–Rhys factor is a lower bound. In our tests in GaN, this method's emission peaks were 0.15 to 0.9 eV too low.", "By a count of its electrons it could be a donor, but no run at a positive charge gave a state that is counted. r²SCAN's valence band lies above HSE06's, and may cover a donor level. So any level near that band may be wrong, and a positive charge may be stable.", "With the Fermi level less than 0.06 eV below the conduction-band bottom its energy is below zero, so it would form until it had pushed the Fermi level back.", "The charge −1 is stable by only 0.05 eV, which is within this method's error, so it may not be stable at all. Only the nearest neighbours are listed, so longer bonds may be left out.", "The remaining notes are on the crystal's structure and ground state.", "An estimate puts this formula's other structure higher. It rests on a stored DFT result in our DFT code's r²SCAN+rVV10, shifted by a fit to the scale of our DFT code's r²SCAN. Only the shift depends on a structure that a learned potential relaxed."], "on_the_method": {"known_error": "This sort of defect wasn't checked systematically, but donors' levels deeper than 0.1 eV were 0.4 eV from measured ones on average, and anion vacancies' 0.6 eV; formation energies were 0.5 eV off for Schottky and Frenkel pairs, nearly all in halides, and a like calculation of neutral oxygen vacancies was 0.8 eV off."}}, "run_times": {"this_property": ["Our DFT code, r²SCAN single point (24 atoms, 18 k-points): 22 s on 4 vCPUs (AMD EPYC).", "Our DFT code, HSE06 single point with band energies (24 atoms, 36 k-points, bands at 3 k-points): 8.3 min on 32 vCPUs (AMD EPYC).", "Our DFT code, r²SCAN single point with band energies (24 atoms, 36 k-points, bands at 4 k-points): 13 s on 16 vCPUs (AMD EPYC).", "Our DFT code, r²SCAN DFPT Γ-point phonons, permittivity and Born charges with their ground state (24 atoms, 48 k-points, further k-points of its own for the field's response): 8.9 min on 16 vCPUs (AMD EPYC).", "pydefect, finite-size charge corrections, 16 runs: 2 to 4 s each on 4 vCPUs (AMD EPYC), summing to 46 s.", "Its runs, timed or not, include those on the perfect crystal, and any on an element, but not those behind its hull of competing phases."]}}